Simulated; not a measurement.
{"material": "amorphous Al₂Mg₂O₅ on GaN", "family": "amorphous insulators on GaN and silicon carbide", "design": {"channel": "GaN", "host": "Mg", "guest": "Al", "share": 0.5, "nitrogen": 0}, "what": "one cell of amorphous Al₂Mg₂O₅", "formula": "Al28Mg28O70", "method": "Quenched from the melt with the learned potential PET-MAD, which also gave the vibrations, and relaxed with its cell in r²SCAN (our DFT code). The gap with vibrations is from one snapshot, so its difference from the gap at rest is noisy. A gap is at Γ. It passes over one filled level for every 20 anions, and up to as many empty ones that are spread over fewer than ten atoms. The optical permittivity is from r²SCAN in VASP.", "check_against_measurements": {"summary": "Barriers for holes were compared with 18 photoemission values from three groups, mostly of simple oxides on GaN. A change of insulator within one group's values was 0.63 eV off, against 1.03 eV for predicting no change, but among the metal oxides alone it was hardly better than predicting no change. Barriers for electrons failed the same check (1.6 eV off, no better than no change), and oxynitrides, the interface's own dipole and the other properties are unchecked.", "properties": {"barrier for holes": {"bar": "missed, with an error in a change of 0.63 eV, where 0.5 was allowed and predicting no change gives 1.03", "least_change_taken_as_resolved": "0.65 eV"}}, "failed": {"barrier for electrons": "an error in a change of 1.63 eV, against a bar of 0.50 and 1.60 for predicting no change"}}, "known_limit": "Against 12 measured cases on GaN and SiC, ten of this method's conduction edges were within about 0.8 eV, as often high as low. MgO's was about 3 eV too low, and that of an oxide of Al and Ti 1.5 eV too high. So a change in the barrier for electrons between insulators was no better than predicting none.", "caveats": ["By our own rule, a cell is partly crystallised if its cations' strongest Bragg peak is over half a perfect crystal's. Glassy ones have 0.15 to 0.4 of it, and some lie between.", "The hybrid's gaps of these glasses can miss those of real films by about 2 eV either way. Silica's is 9.9 eV against a measured 8.9 (Afanas'ev and Stesmans, 2000), and MgO's barriers on GaN are 2.3 eV for holes and 0.1 for electrons, against a measured 1.2 and 2.8 (Supardan and colleagues, 2019)."], "quench_ps": 14.4, "partly_crystallised": false, "density_g_cm3": 2.829, "optical_permittivity_zz": 2.67, "gap_ev": {"r2scan": 4.083, "hse06": 5.125, "dielectric_dependent_pbe0": 7.093, "dielectric_dependent_pbe0_with_vibrations": 6.702}, "cations": {"Al": {"anions_around": 4.25, "median_bond_angstrom": 1.781}, "Mg": {"anions_around": 4.643, "median_bond_angstrom": 2.037}}, "largest_force_left_ev_angstrom": 0.04, "structure_from_learned_potential": {"lattice_angstrom": [[11.455, 0.0, 0.0], [0.0, 11.455, 0.0], [0.0, 0.0, 11.455]], "sites_fractional": [["Al", 0.8683, 0.1622, 0.6721], ["Mg", 0.1763, 0.0342, 0.7432], ["Mg", 0.6568, 0.1487, 0.4513], ["O", 0.1651, 0.6485, 0.7607], ["O", 0.4704, 0.3789, 0.2398], ["O", 0.4592, 0.8777, 0.5366], ["Al", 0.3063, 0.9116, 0.5722], ["O", 0.8515, 0.6892, 0.4006], ["O", 0.0807, 0.7998, 0.3588], ["O", 0.0601, 0.84, 0.8047], ["Mg", 0.5937, 0.8015, 0.9568], ["Mg", 0.5893, 0.2364, 0.6622], ["O", 0.202, 0.1632, 0.6002], ["O", 0.3377, 0.9511, 0.7326], ["Al", 0.6374, 0.5292, 0.8799], ["Mg", 0.3394, 0.1399, 0.4675], ["Al", 0.9242, 0.231, 0.3904], ["O", 0.0404, 0.6978, 0.5729], ["Mg", 0.425, 0.7063, 0.5072], ["O", 0.3971, 0.6268, 0.1287], ["Mg", 0.8504, 0.6315, 0.8052], ["Mg", 0.4122, 0.0561, 0.8737], ["O", 0.6961, 0.297, 0.1929], ["Al", 0.8982, 0.7513, 0.5386], ["O", 0.8765, 0.4802, 0.1246], ["O", 0.9425, 0.8966, 0.006], ["O", 0.1406, 0.2437, 0.0706], ["O", 0.7774, 0.465, 0.8746], ["Mg", 0.0778, 0.8398, 0.0903], ["O", 0.3556, 0.8376, 0.1763], ["O", 0.0348, 0.0703, 0.3794], ["Al", 0.9798, 0.5769, 0.0647], ["O", 0.9525, 0.0288, 0.7019], ["Mg", 0.0216, 0.0139, 0.5421], ["O", 0.6745, 0.5542, 0.549], ["Mg", 0.8002, 0.9425, 0.6589], ["O", 0.5285, 0.1875, 0.8166], ["O", 0.0919, 0.4714, 0.0503], ["O", 0.1486, 0.9263, 0.6086], ["O", 0.0855, 0.3033, 0.4061], ["O", 0.4402, 0.5312, 0.5257], ["Al", 0.9784, 0.6926, 0.3064], ["Mg", 0.8585, 0.4748, 0.2947], ["O", 0.3087, 0.7078, 0.3652], ["Mg", 0.5152, 0.9114, 0.3644], ["Mg", 0.385, 0.7752, 0.7579], ["Al", 0.2392, 0.2723, 0.7114], ["Al", 0.5614, 0.9811, 0.584], ["O", 0.8568, 0.3707, 0.4284], ["Al", 0.8288, 0.9122, 0.1057], ["Al", 0.2134, 0.3861, 0.0763], ["Mg", 0.3582, 0.0311, 0.168], ["O", 0.619, 0.3154, 0.4409], ["O", 0.3004, 0.9748, 0.4267], ["Mg", 0.2423, 0.8625, 0.3109], ["Mg", 0.6516, 0.055, 0.8363], ["O", 0.8506, 0.2515, 0.0386], ["O", 0.3412, 0.3886, 0.9956], ["Al", 0.1367, 0.4424, 0.3617], ["O", 0.1998, 0.5021, 0.4942], ["O", 0.6774, 0.6788, 0.8618], ["Al", 0.4144, 0.7084, 0.2559], ["Al", 0.8058, 0.1903, 0.1851], ["O", 0.429, 0.7657, 0.9228], ["O", 0.8912, 0.9016, 0.2481], ["O", 0.7978, 0.14, 0.3505], ["Al", 0.0273, 0.9392, 0.3055], ["Al", 0.1008, 0.7081, 0.8837], ["O", 0.8924, 0.9041, 0.5059], ["Al", 0.9618, 0.955, 0.8589], ["Al", 0.3394, 0.7472, 0.0431], ["O", 0.3581, 0.3597, 0.6827], ["O", 0.5019, 0.1221, 0.5526], ["O", 0.8979, 0.2615, 0.7823], ["Mg", 0.9038, 0.1616, 0.9156], ["Mg", 0.1246, 0.1592, 0.2491], ["O", 0.9159, 0.5133, 0.6964], ["Mg", 0.4538, 0.471, 0.0958], ["O", 0.954, 0.1928, 0.5474], ["Al", 0.6131, 0.3718, 0.2955], ["Al", 0.1882, 0.1384, 0.9672], ["O", 0.3047, 0.0526, 0.0101], ["Mg", 0.0778, 0.5285, 0.6592], ["Mg", 0.744, 0.3918, 0.0475], ["O", 0.6285, 0.9256, 0.7128], ["O", 0.6896, 0.846, 0.0931], ["Al", 0.7276, 0.4103, 0.5051], ["O", 0.031, 0.5484, 0.3321], ["Al", 0.8345, 0.3973, 0.749], ["Al", 0.5452, 0.5457, 0.6357], ["O", 0.69, 0.5024, 0.3138], ["Al", 0.3456, 0.3108, 0.2914], ["O", 0.7568, 0.0528, 0.1264], ["Al", 0.0903, 0.263, 0.5529], ["O", 0.5471, 0.4702, 0.7695], ["O", 0.5915, 0.4649, 0.0074], ["O", 0.7292, 0.1131, 0.6308], ["O", 0.5213, 0.0087, 0.2218], ["Al", 0.6153, 0.987, 0.1058], ["O", 0.3011, 0.1662, 0.2676], ["O", 0.9911, 0.7006, 0.1559], ["Mg", 0.4457, 0.3469, 0.8525], ["O", 0.3372, 0.3122, 0.4437], ["O", 0.8182, 0.7602, 0.6712], ["O", 0.1189, 0.3584, 0.6682], ["O", 0.2288, 0.4028, 0.2375], ["Mg", 0.1759, 0.6738, 0.4624], ["O", 0.9705, 0.6437, 0.9267], ["O", 0.5081, 0.6909, 0.6694], ["O", 0.0636, 0.0716, 0.9004], ["Al", 0.1319, 0.7804, 0.6703], ["O", 0.1913, 0.7486, 0.0006], ["O", 0.5571, 0.9846, 0.9624], ["Al", 0.3338, 0.4281, 0.542], ["O", 0.1371, 0.9614, 0.2001], ["Mg", 0.984, 0.3378, 0.096], ["O", 0.2759, 0.7554, 0.5976], ["O", 0.2531, 0.1838, 0.8319], ["Mg", 0.6769, 0.6445, 0.3947], ["O", 0.6495, 0.9699, 0.4532], ["Mg", 0.7988, 0.9688, 0.3775], ["Mg", 0.6537, 0.7569, 0.711], ["O", 0.7295, 0.3465, 0.647], ["O", 0.5368, 0.7359, 0.3456], ["O", 0.8156, 0.021, 0.8646], ["O", 0.9549, 0.2402, 0.2349]]}, "structure_after_r2scan": {"lattice_angstrom": [[11.524, 0.167, -0.006], [0.167, 11.409, -0.01], [-0.006, -0.01, 11.412]], "sites_fractional": [["Al", 0.8703, 0.1644, 0.6697], ["Mg", 0.174, 0.0374, 0.7425], ["Mg", 0.6585, 0.1457, 0.4511], ["O", 0.1651, 0.6435, 0.7613], ["O", 0.4717, 0.3791, 0.2422], ["O", 0.456, 0.8789, 0.5288], ["Al", 0.3032, 0.9123, 0.5725], ["O", 0.8517, 0.6945, 0.403], ["O", 0.0807, 0.7979, 0.3576], ["O", 0.0593, 0.836, 0.8065], ["Mg", 0.592, 0.8032, 0.9581], ["Mg", 0.5913, 0.2375, 0.6571], ["O", 0.2041, 0.1639, 0.6006], ["O", 0.3386, 0.9537, 0.7305], ["Al", 0.6355, 0.5333, 0.8826], ["Mg", 0.3391, 0.1392, 0.4671], ["Al", 0.9246, 0.2216, 0.3898], ["O", 0.0423, 0.6983, 0.5735], ["Mg", 0.4257, 0.7063, 0.5068], ["O", 0.3954, 0.626, 0.1291], ["Mg", 0.8492, 0.6331, 0.8085], ["Mg", 0.4103, 0.0585, 0.8695], ["O", 0.6969, 0.3001, 0.1924], ["Al", 0.8998, 0.7536, 0.5417], ["O", 0.8765, 0.4806, 0.1252], ["O", 0.9422, 0.8968, 0.005], ["O", 0.1426, 0.2412, 0.0738], ["O", 0.7751, 0.4661, 0.875], ["Mg", 0.0761, 0.8378, 0.0911], ["O", 0.3566, 0.8388, 0.1778], ["O", 0.0302, 0.0708, 0.3782], ["Al", 0.9792, 0.5754, 0.0664], ["O", 0.9557, 0.0305, 0.7041], ["Mg", 0.0214, 0.0127, 0.5425], ["O", 0.6738, 0.5584, 0.552], ["Mg", 0.8007, 0.9468, 0.6638], ["O", 0.5274, 0.1897, 0.8122], ["O", 0.0909, 0.4676, 0.0494], ["O", 0.1474, 0.9249, 0.6128], ["O", 0.0908, 0.2996, 0.4023], ["O", 0.4394, 0.5306, 0.5314], ["Al", 0.9777, 0.6913, 0.3079], ["Mg", 0.8627, 0.4655, 0.296], ["O", 0.311, 0.7094, 0.367], ["Mg", 0.5209, 0.9068, 0.3584], ["Mg", 0.3868, 0.7782, 0.7591], ["Al", 0.2369, 0.2735, 0.712], ["Al", 0.557, 0.9784, 0.5795], ["O", 0.8583, 0.3636, 0.4312], ["Al", 0.8288, 0.9118, 0.1041], ["Al", 0.2142, 0.3826, 0.0767], ["Mg", 0.361, 0.0297, 0.1649], ["O", 0.6197, 0.3136, 0.4431], ["O", 0.2884, 0.9781, 0.4297], ["Mg", 0.2416, 0.8647, 0.3118], ["Mg", 0.6491, 0.0565, 0.8348], ["O", 0.8506, 0.2518, 0.0376], ["O", 0.3425, 0.3849, 0.9965], ["Al", 0.1376, 0.4403, 0.3612], ["O", 0.2011, 0.5026, 0.4909], ["O", 0.6763, 0.6819, 0.8608], ["Al", 0.4145, 0.7066, 0.2565], ["Al", 0.806, 0.1904, 0.1834], ["O", 0.429, 0.7681, 0.9249], ["O", 0.8917, 0.9017, 0.2465], ["O", 0.7974, 0.136, 0.3482], ["Al", 0.0259, 0.9392, 0.3038], ["Al", 0.1011, 0.7032, 0.8854], ["O", 0.8934, 0.9064, 0.5086], ["Al", 0.9629, 0.9544, 0.8581], ["Al", 0.3388, 0.748, 0.0438], ["O", 0.3536, 0.3609, 0.6856], ["O", 0.5025, 0.122, 0.5494], ["O", 0.8968, 0.2633, 0.7804], ["Mg", 0.9002, 0.1613, 0.9126], ["Mg", 0.1273, 0.1588, 0.2522], ["O", 0.9126, 0.5158, 0.6964], ["Mg", 0.4528, 0.4686, 0.0955], ["O", 0.9587, 0.191, 0.5475], ["Al", 0.6137, 0.3716, 0.2982], ["Al", 0.186, 0.135, 0.9681], ["O", 0.3054, 0.0491, 0.0076], ["Mg", 0.0737, 0.5303, 0.6602], ["Mg", 0.7454, 0.396, 0.0483], ["O", 0.6267, 0.9289, 0.709], ["O", 0.6916, 0.8473, 0.0916], ["Al", 0.727, 0.4123, 0.5014], ["O", 0.0262, 0.5432, 0.3314], ["Al", 0.832, 0.4004, 0.7469], ["Al", 0.5458, 0.5483, 0.6383], ["O", 0.695, 0.4966, 0.3269], ["Al", 0.3489, 0.3099, 0.2922], ["O", 0.7558, 0.0547, 0.1224], ["Al", 0.0908, 0.2634, 0.5505], ["O", 0.5435, 0.4756, 0.7741], ["O", 0.5939, 0.4751, 0.014], ["O", 0.7338, 0.1164, 0.6259], ["O", 0.5228, 0.0087, 0.2198], ["Al", 0.617, 0.9899, 0.1033], ["O", 0.3052, 0.1655, 0.2675], ["O", 0.9913, 0.6993, 0.1569], ["Mg", 0.4427, 0.3503, 0.8472], ["O", 0.3409, 0.312, 0.4447], ["O", 0.8197, 0.7639, 0.6741], ["O", 0.1165, 0.3603, 0.6654], ["O", 0.2311, 0.4025, 0.2372], ["Mg", 0.1795, 0.6751, 0.4637], ["O", 0.9712, 0.6418, 0.9277], ["O", 0.5096, 0.696, 0.6688], ["O", 0.0623, 0.0702, 0.9032], ["Al", 0.1331, 0.7782, 0.6727], ["O", 0.1914, 0.7458, 0.0019], ["O", 0.5565, 0.9873, 0.9607], ["Al", 0.3343, 0.4287, 0.5432], ["O", 0.1347, 0.9612, 0.1991], ["Mg", 0.9844, 0.3348, 0.0937], ["O", 0.2779, 0.7548, 0.6006], ["O", 0.2473, 0.1834, 0.8325], ["Mg", 0.681, 0.646, 0.3974], ["O", 0.6499, 0.9645, 0.4515], ["Mg", 0.7993, 0.9644, 0.378], ["Mg", 0.6553, 0.7585, 0.7077], ["O", 0.7265, 0.3511, 0.6465], ["O", 0.5381, 0.7314, 0.3433], ["O", 0.8138, 0.02, 0.8594], ["O", 0.9524, 0.2396, 0.2343]]}, "run_times": ["r²SCAN and HSE06 on the channel's crystal in our DFT code (4 atoms): 11 s on 16 vCPUs (Intel Xeon).", "melt, quench and vibrations of the glass with PET-MAD, 6 runs (126 atoms): 1,269 to 2,663 s each on 4 vCPUs (AMD EPYC, Intel Xeon).", "r²SCAN relaxation of the glass in our DFT code, 6 runs (126 atoms): 90 to 244 s each on 16 vCPUs (AMD EPYC, Intel Xeon).", "levels of the glass in our DFT code, once with HSE06 and twice with dielectric-dependent PBE0, 6 runs (126 atoms): 185 to 324 s each on 16 vCPUs (AMD EPYC).", "melt and quench of the insulator on the channel with PET-MAD, 10 runs (312 atoms): 692 to 1,332 s each on 16 vCPUs (AMD EPYC, Intel Xeon).", "r²SCAN relaxation of the stack in our DFT code, 10 runs (402 atoms): 285 to 746 s each on 16 vCPUs (AMD EPYC, Intel Xeon)."]}